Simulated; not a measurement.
{"formula": "LaEuCuS3", "space_group": "Pnma", "property": "refractive index and optical absorption", "method": {"name": "r²SCAN by independent particles, moved to HSE06's gap, without excitons, local fields, phonons or spin–orbit coupling", "program": "dft", "known_error": "Our tests don't cover a spectrum that fails its checks."}, "notes": ["Optical spectrum by independent particles, in the DFT code with r²SCAN, without excitons, local fields, phonons or spin–orbit coupling. Every transition is moved up by 1.06 eV, which makes the least direct gap 1.16 eV, as in HSE06. That is also its band gap.", "Coordinates of k are in the reciprocal axes of the conventional cell.", "The remaining notes are on the crystal's structure and ground state.", "r²SCAN can make the volume of a compound of divalent Eu 5% too small.", "r²SCAN puts europium's filled 4f states too high, so the real gap may be much wider than r²SCAN's.", "r²SCAN can choose the wrong magnetic order, or give one to a crystal that really has none."], "caution": "Some of these results are doubtful; see the notes after them.", "values": {"refractive_index_at_589_nm": null, "onset_of_direct_absorption_at_1_per_μm_eV": null}, "structure": {"cell": {"a": 11.171, "b": 4.062, "c": 11.542}, "sites": [["La", "4c", 0.0117, 0.25, 0.1829], ["Eu", "4c", 0.1804, 0.25, 0.5091], ["Cu", "4c", 0.2553, 0.25, 0.7873], ["S", "4c", 0.1205, 0.25, 0.9428], ["S", "4c", 0.2784, 0.25, 0.1939], ["S", "4c", 0.4469, 0.25, 0.8636]], "relaxed_in": "r²SCAN", "starting_structure": "a calculated one from the Open Quantum Materials Database"}, "ground_state": {"method": "r²SCAN", "program": "dft", "energy_above_hull_meV_per_atom": 0, "magnetic_order": "ferromagnetic", "kind_of_order_is_decided_in_this_method": false}, "notes_on_the_results": {"notes": ["The unshifted direct gap is under 0.15 eV. The dipoles grow as one over that gap, and a shift doesn't shrink them, so the absorption near the edge can be far too high. So none of the figures in these notes is given as a value.", "The transition across r²SCAN's least direct gap, at a point near k = (0, 0, 0.33), is weak: its Kane energy 2|p|²/m is 0.05 eV, as a mean over polarisations (0.03 along a, 0.00 along b and 0.13 along c). That is summed over the 4 transitions within about 0.03 eV of the lowest. The first one at that point whose mean Kane energy is 1 eV or more lies 2.34 eV higher. But absorption is strong just above that gap, from transitions at other k-points, so this one doesn't describe the edge, which is given no Kane energy.", "Averaged over polarisations, absorption reaches 1 per μm (10⁴ cm⁻¹) at 1.16 eV, which is at the band gap of 1.16 eV, and 10 per μm at 1.18 eV. At 589 nm (2.10 eV) it is 13 per μm.", "Up to 8 eV, the mean ε₂, smoothed by 0.1 eV, has peaks of 7.9 at 1.3 eV and 6.8 at 4.7 eV.", "With the ions held, the mean permittivity is 8.80 in the static limit, for a long-wave index of 2.97 and a birefringence of 0.203. At 589 nm the mean refractive index is 2.44 (2.40 along a, 2.39 along b and 2.53 along c), with a birefringence of 0.137. That photon's energy lies above the direct gap, so the index there is the real part of a complex one, and can change fast with the wavelength. The mean index doesn't rise from 656 nm to 486, where it is 2.64 and 2.63, so it has no Abbe number.", "Sunlight (AM1.5G) offers 42.1 mA/cm² above the band gap of 1.16 eV, of which a film 500 nm thick on a mirror, with no reflection at its front, absorbs 42.0. With only the radiative loss of a perfect absorber with that gap, the film's efficiency would be 33.5%.", "The shift exceeds the gap that it corrects, so the strength of the absorption near the edge is uncertain. In a magnet one shift for all transitions is crude, and those within an ion's own shell, which colour many such crystals, are missing. r²SCAN misplaces the f levels of La and Eu, so the transitions from or to them are unreliable.", "The remaining notes are on the crystal's structure and ground state.", "Learned potentials relaxed some other structures of this formula and put them higher, and DFT didn't calculate them, so one may still be lower.", "The magnetic order is undecided, since the lowest states are too close to rank with confidence."]}, "run_times": {"this_property": ["HSE06 single point with band energies (24 atoms, 12 k-points, bands at 7 k-points, spin-polarised): 2.3 min on 16 vCPUs (Intel Xeon).", "r²SCAN single point with independent-particle optics (24 atoms, 84 k-points, 42-point k-mesh for the optics, 339 bands, k·p interpolation between the k-points, spin-polarised): 3.5 min on 16 vCPUs (Intel Xeon).", "r²SCAN single point with independent-particle optics (24 atoms, 84 k-points, 1 k-point for the optics, 126 empty bands, spin-polarised): 2.1 min on 16 vCPUs (Intel Xeon).", "Together these used 2.1 vCPU-hours."]}}